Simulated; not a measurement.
{"material": "amorphous SiO₂/largely crystalline HfO₂ with an oxide layer of 75% Ti and 25% Tc", "family": "dipole layers between amorphous silica and largely crystalline hafnia", "design": {"dopant": "Tc", "codopant": "Ti", "share": 75}, "added_cations_1e14_per_cm2": {"Tc": 1.81, "Ti": 5.44}, "method": "Learned potentials made this structure. NEP89 quenched the two films, and PET-MAD relaxed them, and then, with every mass set to 25 u, melted the middle of the stack at 5000 K, held it at 3200 K for 4.5 ps, cooled it to 1400 K in 9 ps and then to 100 K, and relaxed it. r²SCAN at 500 eV (PAW, Γ point, dipole correction) then relaxed it for up to 12 steps, towards 0.12 eV/Å. Atoms tagged 0 stayed where the potentials put them, and those tagged 2 moved as one body. The undoped stacks' and crystalline oxides' values were calculated beforehand in the DFT code, with the same PAW files. A threshold shift is the vacuum step of a blank, which is the same stack with a layer of HfO₂, less this stack's. In trials with Tc alone, no chain of bonds joined the silica to the hafnia in 8 of 11 cells. The shift of such a cell is that of two separate faces with the oxide between them, and not of a bonded gate stack.", "check_against_measurements": "This method missed its check: for six elements, differences between mean shifts were 0.32 V off, where 0.25 was allowed and predicting no change gives 0.44. That supports a large change's direction, and not its size. The other quantities are unchecked. No measured shift was compared for Tc. Measured with Ti alone, in other stacks: about +0.25 V for 1 nm of its oxide (Maeng et al., Applied Physics Letters 96, 082905, 2010).", "limits": "There is no silicon channel, gate metal or fixed charge, and the layer was put at the interface by hand. The potentials have no explicit long-range electrostatics. PET-MAD's energies favour large dipoles more than r²SCAN's do, so it probably exaggerates differences between layers. The slab's free faces can set its gap. The melt's height is fixed by an assumed volume for each oxide, which the added thickness mostly repeats.", "note": "This is one small glass. Its step scatters from glass to glass by 0.6 to 1.2 V, depending on the layer, so only the mean of many is a prediction. A state's shares are as the DFT code divides it among the atoms, and another division would give other shares.", "zero_of_the_shifts": "The blank only adds HfO₂ to HfO₂, which should shift nothing, yet its vacuum step lies 0.26 ± 0.05 V from that of the stack with no layer, for an unknown cause. So the zero of these shifts is unsure by about that much, and those from the blank were mostly more negative than the measured ones.", "threshold_shift_of_all_cells_V": {"mean": -0.349, "standard_error": 0.079, "cells": 114, "mean_from_the_stack_with_no_layer": -0.101}, "r2SCAN": {"vacuum_step_hafnia_less_silica_eV": -1.451, "slab_gap_eV": 1.051, "highest_filled_state_shares": {"O": 0.94, "Si": 0.02, "Hf": 0.02, "Ti": 0.01, "Tc": 0.0}, "lowest_empty_state_shares": {"O": 0.45, "Si": 0.0, "Hf": 0.01, "Ti": 0.04, "Tc": 0.5}, "threshold_shift_V": -0.445, "largest_force_left_eV_per_angstrom": 0.038, "dopants": {"Tc": {"effective_coordination_number": 4.48, "oxygen_bond_angstrom": 1.785, "share_of_its_oxygens_on_Si": 0.1, "share_of_its_oxygens_on_Hf": 0.4}, "Ti": {"effective_coordination_number": 4.37, "oxygen_bond_angstrom": 1.862, "share_of_its_oxygens_on_Si": 0.4, "share_of_its_oxygens_on_Hf": 0.44}}, "Si_O_Si_bridges": 41, "oxygens_on_one_Si": 14, "O_O_bonds": 0}, "structure_from_the_learned_potentials": {"cell_angstrom": [10.5, 10.5, 30.0], "elements": "O O O O Si Si O Si Si Si Si O O Si O O O O Si O O O Si O O O Si Si O Si Si Si Si O O O O Si O O O Si O Si O O O O Si O O O O O O Si Si O Si O O O O O Si O O O O Si O O Hf O O O O O O O O O O O O O O Hf O Hf O Hf O O Hf O O O O O Hf Hf O Hf O O O O O Hf O Hf Hf Hf O Hf O Hf O Hf O O O O O O Hf Hf Hf O Hf O O O Hf Hf Hf O O O O Hf Hf O O O O O Ti Tc O O O O O Tc O O O Ti Ti Ti O O Ti O Ti O O O O", "tags": "111001101011111101001001001001000101011101111011100000110100111010100101112111121122211222112212121121212222222112221212121211122212112121121112111111111111111111111111111", "positions_angstrom": [[1.585, 3.005, 10.425], [9.124, 6.195, 14.632], [3.269, 6.216, 13.258], [1.158, 9.436, 7.39], [10.282, 9.322, 8.196], [7.346, 6.078, 12.232], [3.207, 9.932, 12.651], [3.871, 9.848, 6.704], [9.779, 3.689, 17.139], [7.702, 5.45, 6.655], [3.786, 0.22, 9.578], [0.753, 6.787, 13.323], [1.522, 5.424, 11.304], [7.49, 0.199, 15.962], [7.159, 4.409, 15.228], [9.916, 2.96, 12.739], [6.388, 6.367, 6.456], [10.498, 1.028, 11.099], [8.786, 3.986, 9.048], [4.925, 8.612, 6.534], [10.248, 4.626, 9.4], [4.45, 1.598, 9.025], [5.206, 7.167, 7.217], [8.229, 10.344, 11.649], [5.641, 7.363, 8.782], [8.546, 9.056, 5.616], [4.616, 6.731, 12.568], [4.771, 2.083, 7.512], [7.656, 3.997, 5.921], [1.254, 4.521, 9.994], [1.164, 9.407, 5.778], [3.706, 4.853, 8.112], [9.131, 0.048, 6.019], [4.953, 4.862, 9.177], [3.899, 6.18, 7.176], [8.284, 3.315, 10.441], [9.299, 10.493, 7.648], [8.456, 3.26, 12.065], [5.771, 0.255, 12.686], [4.376, 6.591, 10.971], [9.624, 7.906, 7.735], [9.79, 10.08, 11.217], [1.581, 4.294, 13.764], [7.342, 0.533, 12.851], [4.728, 9.824, 10.538], [0.422, 7.996, 5.37], [2.443, 0.593, 10.373], [6.941, 6.074, 10.653], [5.522, 6.207, 9.898], [3.931, 3.467, 7.28], [6.352, 2.299, 7.38], [4.395, 0.877, 6.469], [0.125, 0.099, 5.312], [2.744, 9.601, 5.519], [7.738, 10.483, 14.34], [1.501, 1.603, 11.195], [9.46, 7.758, 6.1], [10.406, 9.201, 12.418], [7.792, 2.586, 6.726], [8.871, 6.288, 5.88], [8.152, 4.74, 12.578], [7.489, 2.138, 12.688], [8.27, 7.359, 12.572], [8.246, 1.367, 5.737], [4.712, 9.682, 12.152], [8.867, 2.793, 7.938], [1.906, 1.744, 12.796], [2.251, 5.004, 8.811], [7.91, 5.144, 8.261], [1.791, 5.643, 12.892], [3.472, 9.816, 8.292], [10.163, 9.35, 9.806], [2.069, 2.544, 18.948], [6.94, 6.262, 17.393], [1.447, 9.572, 24.685], [3.159, 2.483, 20.843], [6.017, 4.252, 19.017], [4.323, 7.031, 16.267], [5.821, 7.876, 18.825], [6.689, 6.074, 24.688], [0.586, 3.779, 18.109], [1.881, 6.787, 17.02], [1.761, 7.822, 22.868], [9.505, 9.577, 24.635], [9.501, 6.081, 24.642], [3.292, 2.46, 17.373], [3.026, 4.452, 19.171], [5.542, 0.824, 24.256], [4.292, 4.331, 22.675], [8.134, 6.077, 23.166], [8.394, 0.73, 19.206], [4.475, 7.861, 20.512], [4.292, 0.824, 22.67], [7.017, 4.326, 22.872], [7.163, 6.018, 19.438], [7.016, 0.825, 22.872], [0.373, 9.647, 20.85], [4.248, 6.084, 24.633], [3.329, 0.544, 18.96], [8.516, 2.811, 17.588], [5.546, 4.326, 24.26], [4.59, 0.837, 20.542], [7.016, 7.826, 22.874], [4.583, 4.231, 20.495], [1.765, 0.824, 22.868], [9.544, 0.825, 22.682], [9.503, 2.575, 24.637], [6.69, 9.576, 24.688], [1.762, 4.328, 22.862], [2.88, 9.573, 23.152], [4.248, 9.576, 24.625], [7.332, 2.613, 19.244], [1.78, 9.593, 19.381], [0.299, 0.824, 24.263], [9.543, 4.328, 22.683], [5.541, 7.825, 24.26], [0.349, 5.746, 20.496], [0.3, 4.324, 24.263], [5.697, 9.578, 20.699], [0.297, 7.822, 24.266], [3.129, 9.518, 21.016], [1.446, 6.07, 24.686], [8.373, 9.505, 21.047], [1.446, 2.577, 24.679], [3.154, 7.868, 18.913], [8.34, 7.848, 19.112], [4.503, 0.956, 17.102], [2.882, 6.075, 23.154], [8.132, 9.576, 23.164], [4.249, 2.576, 24.624], [9.858, 0.922, 20.56], [6.69, 2.575, 24.684], [5.582, 6.094, 20.725], [5.879, 0.92, 18.803], [8.134, 2.575, 23.162], [9.709, 7.833, 20.587], [2.881, 2.577, 23.15], [6.305, 1.258, 16.188], [8.418, 2.527, 21.044], [9.544, 7.822, 22.682], [8.37, 6.23, 21.123], [1.904, 6.17, 19.26], [7.203, 9.581, 19.314], [4.291, 7.824, 22.672], [10.034, 8.71, 15.137], [0.824, 0.815, 14.883], [7.019, 9.401, 16.939], [5.925, 5.9, 13.023], [9.838, 7.829, 13.496], [7.901, 5.792, 15.762], [0.398, 2.802, 20.62], [9.028, 0.378, 16.521], [2.452, 8.734, 14.983], [3.03, 6.291, 20.978], [5.083, 8.259, 12.8], [2.876, 8.137, 16.535], [8.503, 4.432, 19.46], [5.71, 2.525, 20.786], [9.196, 5.262, 16.997], [9.793, 4.24, 20.746], [0.586, 2.816, 14.077], [0.076, 10.101, 16.07], [3.699, 0.799, 15.151], [0.664, 7.84, 19.174], [2.5, 0.311, 14.042], [1.526, 9.496, 17.22], [5.913, 7.831, 16.898], [4.289, 9.328, 16.968], [10.263, 3.248, 15.624], [6.899, 7.245, 15.313], [0.773, 0.881, 19.017]]}, "structure_after_r2SCAN": {"cell_angstrom": [10.5, 10.5, 30.0], "elements": "O O O O Si Si O Si Si Si Si O O Si O O O O Si O O O Si O O O Si Si O Si Si Si Si O O O O Si O O O Si O Si O O O O Si O O O O O O Si Si O Si O O O O O Si O O O O Si O O Hf O O O O O O O O O O O O O O Hf O Hf O Hf O O Hf O O O O O Hf Hf O Hf O O O O O Hf O Hf Hf Hf O Hf O Hf O Hf O O O O O O Hf Hf Hf O Hf O O O Hf Hf Hf O O O O Hf Hf O O O O O Ti Tc O O O O O Tc O O O Ti Ti Ti O O Ti O Ti O O O O", "tags": "111001101011111101001001001001000101011101111011100000110100111010100101112111121122211222112212121121212222222112221212121211122212112121121112111111111111111111111111111", "positions_angstrom": [[1.638, 3.061, 10.405], [8.809, 6.533, 14.532], [3.269, 6.285, 13.255], [1.158, 9.436, 7.39], [10.282, 9.322, 8.196], [7.39, 6.201, 12.185], [3.211, 10.091, 12.717], [3.871, 9.848, 6.704], [9.549, 3.978, 16.989], [7.702, 5.45, 6.655], [3.767, 0.232, 9.572], [0.718, 6.862, 13.374], [1.498, 5.483, 11.32], [7.418, 0.561, 15.97], [6.874, 4.804, 15.331], [9.912, 3.054, 12.627], [6.388, 6.367, 6.456], [10.48, 1.112, 10.999], [8.786, 3.986, 9.048], [4.925, 8.612, 6.534], [10.239, 4.623, 9.435], [4.45, 1.598, 9.025], [5.206, 7.167, 7.217], [8.251, 10.465, 11.703], [5.641, 7.363, 8.782], [8.546, 9.056, 5.616], [4.623, 6.818, 12.57], [4.771, 2.083, 7.512], [7.656, 3.997, 5.921], [1.255, 4.565, 10.003], [1.164, 9.407, 5.778], [3.706, 4.853, 8.112], [9.131, 0.048, 6.019], [4.937, 4.87, 9.197], [3.899, 6.18, 7.176], [8.214, 3.37, 10.43], [9.299, 10.493, 7.648], [8.424, 3.377, 12.041], [5.772, 0.349, 12.671], [4.397, 6.634, 10.982], [9.624, 7.906, 7.735], [9.786, 10.169, 11.191], [1.558, 4.391, 13.79], [7.327, 0.679, 12.855], [4.695, 9.858, 10.562], [0.422, 7.996, 5.37], [2.426, 0.617, 10.37], [6.944, 6.086, 10.63], [5.517, 6.218, 9.897], [3.931, 3.467, 7.28], [6.352, 2.299, 7.38], [4.395, 0.877, 6.469], [0.125, 0.099, 5.312], [2.744, 9.601, 5.519], [7.688, 10.716, 14.381], [1.487, 1.663, 11.153], [9.46, 7.758, 6.1], [10.464, 9.344, 12.409], [7.792, 2.586, 6.726], [8.871, 6.288, 5.88], [8.189, 4.865, 12.571], [7.45, 2.284, 12.7], [8.328, 7.509, 12.403], [8.246, 1.367, 5.737], [4.691, 9.784, 12.174], [8.867, 2.793, 7.938], [1.84, 1.847, 12.752], [2.251, 5.004, 8.811], [7.91, 5.144, 8.261], [1.775, 5.732, 12.903], [3.472, 9.816, 8.292], [10.129, 9.371, 9.812], [1.912, 3.015, 18.831], [6.846, 6.732, 17.418], [1.224, 10.087, 24.68], [2.952, 2.966, 20.795], [5.798, 4.764, 19.031], [4.137, 7.356, 16.441], [5.652, 8.328, 18.853], [6.466, 6.589, 24.683], [0.393, 4.022, 17.891], [1.654, 7.189, 17.061], [1.538, 8.337, 22.864], [9.282, 10.092, 24.631], [9.278, 6.596, 24.638], [3.223, 2.923, 17.328], [2.775, 4.943, 19.154], [5.319, 1.339, 24.252], [4.069, 4.846, 22.67], [7.911, 6.592, 23.161], [8.218, 1.228, 19.227], [4.284, 8.364, 20.518], [4.069, 1.339, 22.666], [6.794, 4.841, 22.868], [6.95, 6.513, 19.471], [6.793, 1.34, 22.867], [0.154, 10.157, 20.852], [4.025, 6.599, 24.629], [3.166, 0.994, 18.901], [8.247, 3.207, 17.519], [5.323, 4.841, 24.255], [4.377, 1.34, 20.53], [6.793, 8.341, 22.87], [4.356, 4.715, 20.488], [1.542, 1.339, 22.863], [9.321, 1.341, 22.677], [9.28, 3.09, 24.632], [6.468, 10.091, 24.683], [1.539, 4.843, 22.858], [2.657, 10.088, 23.147], [4.026, 10.092, 24.62], [7.131, 3.115, 19.226], [1.586, 10.102, 19.392], [0.076, 1.339, 24.258], [9.32, 4.843, 22.678], [5.318, 8.34, 24.256], [0.115, 6.238, 20.454], [0.077, 4.84, 24.259], [5.484, 10.076, 20.692], [0.074, 8.338, 24.262], [2.92, 10.018, 21.001], [1.223, 6.586, 24.682], [8.154, 9.998, 21.054], [1.223, 3.093, 24.675], [2.974, 8.364, 18.848], [8.16, 8.35, 19.127], [4.386, 1.376, 17.07], [2.659, 6.59, 23.15], [7.909, 10.091, 23.16], [4.026, 3.091, 24.62], [9.681, 1.452, 20.565], [6.467, 3.09, 24.679], [5.35, 6.588, 20.746], [5.706, 1.406, 18.788], [7.911, 3.09, 23.158], [9.51, 8.338, 20.592], [2.658, 3.092, 23.145], [6.212, 1.6, 16.141], [8.206, 3.063, 21.032], [9.321, 8.338, 22.677], [8.16, 6.709, 21.113], [1.691, 6.666, 19.293], [7.023, 10.085, 19.344], [4.068, 8.339, 22.668], [9.964, 8.93, 15.096], [0.719, 1.055, 14.856], [6.928, 9.816, 16.998], [5.988, 6.074, 13.027], [9.834, 7.98, 13.455], [7.671, 6.185, 15.769], [0.174, 3.347, 20.555], [8.968, 0.695, 16.527], [2.34, 9.042, 15.058], [2.805, 6.828, 20.965], [5.012, 8.358, 12.828], [2.757, 8.469, 16.633], [8.308, 4.928, 19.381], [5.496, 3.021, 20.77], [9.032, 5.582, 16.868], [9.536, 4.738, 20.741], [0.477, 2.969, 14.052], [-0.031, 10.346, 16.024], [3.562, 1.149, 15.14], [0.48, 8.354, 19.19], [2.432, 0.51, 14.036], [1.439, 9.908, 17.229], [5.795, 8.308, 16.921], [4.215, 9.719, 16.934], [9.979, 3.481, 15.473], [6.628, 7.675, 15.33], [0.614, 1.371, 19.039]]}, "run_times": ["melt and quench of 2 cells with the learned potential PET-MAD, 64 runs (171 atoms): 2,274 to 5,690 s each on 4 vCPUs (AMD EPYC, Intel Xeon).", "r²SCAN relaxation, 128 runs (171 atoms): 137 to 883 s each on 16 vCPUs (AMD EPYC, Intel Xeon).", "HSE06 single point, 3 runs (171 atoms): 1,009 to 1,162 s each on 16 vCPUs (AMD EPYC)."]}